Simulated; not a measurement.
{"formula": "Ag2Ga2Se3S", "space_group": "C2", "property": "Seebeck coefficient against doping and temperature", "of": {"carriers": "electrons"}, "method": {"name": "Boltzmann equation at a constant relaxation time, on HSE06's bands with spin–orbit coupling, as our own script fitted them to its levels and r²SCAN's", "program": "The DFT code and BoltzTraP2 26.3.1"}, "notes": ["BoltzTraP2 interpolated the bands from 447 k-points that symmetry leaves distinct, and misses further points near the edges by about 1 meV.", "Each mass is that of one parabolic band with as many electrons and the same conductivity or Seebeck coefficient.", "The values without an axis are for grains of all orientations side by side. In so low a symmetry the axes are the conductivity's principal ones, which are found anew at each doping and temperature.", "While one sign of carrier conducts, the coefficient depends on how the relaxation time changes with energy, and not on its length. The second set of values has scattering in proportion to the density of states, which in doped crystals missed measurements by more, nearly always falling short, and sometimes had the wrong sign.", "The highest power factor is sought among the dopings of 10¹⁷ to 10²¹ per cm³ that give the coefficient the carriers' own sign, and leave the Fermi level within 0.5 eV of the gap.", "Doping only moves the Fermi level in the static crystal's bands, which is crude at 10²¹ per cm³. Phonon drag and polarons are left out, and whether the crystal can be so doped or so heated isn't calculated.", "The remaining notes are on the crystal's structure and ground state.", "r²SCAN puts Cu's and Ag's filled d levels too high, so such a compound's gap is typically 0.6 to 1.1 eV too narrow, and can close."], "caution": "Some of these results are doubtful; see the notes after them.", "structure": {"cell": {"a": 12.29, "b": 6.011, "c": 5.883, "beta": 118.43}, "sites": [["Ag", "4c", 0.1139, 0, 0.8276], ["Ga", "4c", 0.1246, 0.4961, 0.3764], ["Se", "2a", 0, 0.7206, 0], ["Se", "4c", 0.2429, 0.2359, 0.2699], ["S", "2b", 0, 0.3002, 0.5]], "relaxed_in": "r²SCAN", "starting_structure": "a calculated one from the Materials Project"}, "values": {"net_doping_per_cm3": [1e+18, 1e+19, 1e+20, 1e+21], "seebeck_coefficient_microvolt_per_K": {"300 K": [-246, -89, -24, null], "600 K": [-336, -156, -48, null], "900 K": [-392, -204, -71, null]}, "seebeck_coefficient_with_scattering_by_density_of_states_microvolt_per_K": {"300 K": [-196, -54, -6, null], "600 K": [-280, -106, -13, null], "900 K": [-332, -147, -23, null]}, "seebeck_coefficient_by_axis_microvolt_per_K": {"best conducting": {"300 K": [-245, -89, -24, null], "600 K": [-335, -155, -48, null], "900 K": [-391, -204, -71, null]}, "second": {"300 K": [-246, -89, -24, null], "600 K": [-336, -156, -48, null], "900 K": [-393, -205, -72, null]}, "third": {"300 K": [-246, -89, -24, null], "600 K": [-336, -156, -48, null], "900 K": [-392, -205, -71, null]}}, "conductivity_over_relaxation_time_1e18_per_ohm_m_s": {"300 K": [0.19, 1.7, 12, null], "600 K": [0.17, 1.7, 12, null], "900 K": [0.16, 1.6, 12, null]}, "conductivity_over_relaxation_time_by_axis_1e18_per_ohm_m_s": {"best conducting": {"300 K": [0.2, 1.9, 13, null], "600 K": [0.19, 1.8, 13, null], "900 K": [0.17, 1.6, 13, null]}, "second": {"300 K": [0.18, 1.7, 12, null], "600 K": [0.17, 1.6, 12, null], "900 K": [0.16, 1.5, 12, null]}, "third": {"300 K": [0.18, 1.7, 12, null], "600 K": [0.17, 1.6, 12, null], "900 K": [0.16, 1.5, 12, null]}}, "undoped_seebeck_coefficient_microvolt_per_K": {"900 K": -681}, "undoped_seebeck_coefficient_with_scattering_by_density_of_states_microvolt_per_K": {"900 K": -894}, "undoped_seebeck_coefficient_by_axis_microvolt_per_K": {"best conducting": {"900 K": -693}, "second": {"900 K": -672}, "third": {"900 K": -678}}, "undoped_conductivity_over_relaxation_time_1e18_per_ohm_m_s": {"900 K": 0.00023}, "undoped_conductivity_over_relaxation_time_by_axis_1e18_per_ohm_m_s": {"best conducting": {"900 K": 0.00024}, "second": {"900 K": 0.00022}, "third": {"900 K": 0.00022}}, "undoped_carriers_of_each_sign_per_cm3": {"900 K": 1200000000000000.0}, "fermi_level_above_the_conduction_band_bottom_eV": {"300 K": [0.0, 0.11, 0.44, null], "600 K": [-0.07, 0.08, 0.43, null], "900 K": [-0.16, 0.05, 0.41, null]}, "conductivity_mass_in_electron_masses": {"300 K": [0.15, 0.16, 0.23, null], "600 K": [0.16, 0.17, 0.23, null], "900 K": [0.17, 0.18, 0.24, null]}, "seebeck_mass_in_electron_masses": {"300 K": [0.14, 0.15, 0.17, null], "600 K": [0.15, 0.15, 0.17, null], "900 K": [0.15, 0.15, 0.18, null]}, "highest_power_factor_over_relaxation_time_1e10_W_per_m_K2_s": {"300 K": 1.5, "600 K": 4.1, "900 K": 7.3}, "doping_at_that_power_factor_per_cm3": {"300 K": 4e+18, "600 K": 1e+19, "900 K": 3e+19}, "seebeck_coefficient_at_that_power_factor_microvolt_per_K": {"300 K": -135, "600 K": -136, "900 K": -138}, "gap_of_these_bands_eV": 1.61}, "ground_state": {"method": "r²SCAN", "program": "dft", "energy_above_hull_meV_per_atom": 2, "magnetic_order": "none"}, "notes_on_the_results": {"notes": ["The bands are r²SCAN's, corrected by a fit to HSE06's own levels at 39 k-points. Near the edges the fit misses a point that is left out of it by about 3 meV, on average.", "The bands have a gap of 1.61 eV, against a gap of 1.04 eV in r²SCAN with spin–orbit coupling.", "Within 0.3 eV of their bottom, the conduction bands have minima at Γ (one valley).", "The undoped values hang on the gap, and the coefficient above all on the assumption that electrons and holes have the same relaxation time. At 900 K they hold only for a perfect crystal, since a real one's defects can outnumber so few carriers. At 900 K the coefficient can be tens of μV/K off, since the sums count no state over 18 kT from the Fermi level. At 300 and 600 K the gap is too wide for the sums to give them.", "A null Seebeck coefficient at one doping is where the Fermi level would lie over 0.5 eV beyond the gap, which wasn't calculated."], "on_the_method": {"known_error": "In our only tests with gaps over 1 eV in r²SCAN, on three oxides and TiCoSb, whose gaps reach 2.2 eV, it fell short of all 14 measured coefficients, typically by a third."}}, "run_times": {"this_property": ["r²SCAN+SOC single point with band energies, 7 runs (8 atoms, 60 k-points): from 13 s (bands at 9 k-points) to 46 s (bands at 109 k-points) on 16 vCPUs (AMD EPYC), summing to 4.0 min.", "Gaussian-process model of a hybrid's correction to the bands, 3 runs: 2 to 4 s each on 4 vCPUs, summing to 9 s.", "HSE06+SOC single point with band energies, 2 runs (8 atoms, 24 k-points, light settings): 2.7 min (bands at 12 k-points) and 3.7 min (bands at 18 k-points) on 16 vCPUs (AMD EPYC).", "BoltzTraP2, band interpolation and Boltzmann transport (8 atoms, 10 bands, 447 irreducible k-points): 26 s on 4 vCPUs (Intel Xeon).", "BoltzTraP2, band interpolation and search for valleys (8 atoms, 10 bands, 447 irreducible k-points): 20 s on 4 vCPUs (Intel Xeon).", "Together these used 2.8 vCPU-hours."]}}